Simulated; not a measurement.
{"formula": "LiBa3SbO6", "space_group": "R-3c", "property": "lattice thermal conductivity", "of": {"temperature_K": 600}, "method": {"name": "the phonons' Boltzmann equation with three-phonon, four-phonon and isotope scattering, and wave-like tunnelling between branches, on forces from r²SCAN", "program": "The DFT code, phono3py 4.13 and FourPhonon 1.3, with our own scripts for the force constants", "known_error": "In our tests near 300 K, some in PBEsol, crystals that were too anharmonic for this method or had imaginary modes came out at 0.3 to 4 times the measured value."}, "notes": ["The crystal is taken as perfectly ordered, and any mixing of its elements on one kind of site, as in a solid solution, would usually lower the conductivity, and greatly if their masses differ widely.", "Wavevectors q are in the reciprocal axes of the conventional cell.", "The values leave out spin–orbit coupling.", "The remaining notes are on the crystal's structure and ground state.", "The gap in r²SCAN is typically 20 to 30% too narrow, by our tests."], "caution": "Some of these results are doubtful; see the notes after them.", "values": {"conductivity_W_per_m_K": null}, "structure": {"cell": {"a": 10.302, "c": 11.564}, "sites": [["Li", "6a", 0, 0, 0.25], ["Ba", "18e", 0.3504, 0, 0.25], ["Sb", "6b", 0, 0, 0], ["O", "36f", 0.0174, 0.165, 0.3964]], "relaxed_in": "r²SCAN", "starting_structure": "a calculated one from the Open Quantum Materials Database"}, "ground_state": {"method": "r²SCAN", "program": "dft", "energy_above_hull_meV_per_atom": 0, "magnetic_order": "none"}, "notes_on_the_results": {"notes": ["The conductivity isn't settled, since at 600 K the calculated widths of its phonons are on average 45.6% of their frequencies, counting none as over 100%, and we trust this perturbation theory only up to 8%. Without four-phonon scattering, whose calculated rates are unsure once they are so high, the mean width would be 8.7%. The fitted force constants give no imaginary phonon.", "The solution itself came to 0.77 W/(m K), as a mean over directions. That and the figures below may be far off, and count as no values. In our tests, crystals that were too anharmonic mostly came out at 0.4 to 0.9 times their measured conductivities, but CuI at 4 times. The force constants were fitted to the forces in 64 randomly displaced supercells, with Born charges found by perturbation theory with r²SCAN.", "By direction, the solution came to 0.65 W/(m K) in the plane of a and b, and 0.99 along c.", "The heat capacity is 2.45 MJ/(m³ K). In displacements as large as classical thermal motion's, the cubic forces are 24% of the harmonic ones. The strongest bonds set that figure, which says little of a loosely held atom. Over all the modes, most of which carry little heat, the phonons' widths are on average 45.6% of their frequencies, and would be 8.7% without four-phonon scattering. Four-phonon collisions make 53% of the scattering of those that carry the heat.", "Half of the heat is carried by phonons below 68 cm⁻¹, and nine tenths below 523, in a spectrum that reaches 641. Half is carried by free paths of over 0.55 nm, in modes that hold 2.2% of the heat capacity. Half is carried by phonons that are faster than 2.5 km/s, and half by those that live longer than 0.24 ps. These medians follow whichever modes still carry the heat, so more scattering can raise them.", "By frequency, in steps of 100 cm⁻¹ from zero, the shares of the heat are 53, 5, 10, 9, 6 and 15%, with 1% above 600. By branch, counted from the lowest at each wavevector, the first 6 carry 12, 26, 12, 1, 1 and 0%, and the other 60 together 48%.", "These are the 8 modes with the largest shares of the heat on this mesh of 375 wavevectors, each with its number of equivalent wavevectors, its frequency, speed and lifetime, and their joint share: branch 2 at q = (1/5, 0, 0), ×6, 20 cm⁻¹, 2.8 km/s, 5.5 ps, 6.0%; branch 3 at q = (1/5, 0, 0), ×6, 39 cm⁻¹, 5.1 km/s, 1.3 ps, 4.7%; branch 2 at q = (1/5, 0, 1/5), ×6, 28 cm⁻¹, 3.1 km/s, 2.9 ps, 3.1%; branch 2 at q = (0, 1/5, 1/5), ×6, 27 cm⁻¹, 3.1 km/s, 2.6 ps, 2.8%; branch 1 at q = (1/5, 0, 1/5), ×6, 25 cm⁻¹, 2.7 km/s, 3.1 ps, 2.6%; branch 2 at q = (1/5, 1/5, 0), ×6, 36 cm⁻¹, 2.7 km/s, 2.7 ps, 1.9%; branch 2 at q = (1/5, 1/5, 1/5), ×12, 38 cm⁻¹, 2.6 km/s, 1.4 ps, 1.7%; branch 2 at q = (1/5, 0, 2/5), ×6, 37 cm⁻¹, 3.1 km/s, 1.7 ps, 1.5%. The modes nearest Γ also stand for the longer waves that the mesh misses, so their shares, and those of the lowest frequencies, depend on the mesh. The four-phonon rates are sampled at random, so the lifetime and share of a mode that is scattered mostly that way can be far off.", "It would be 63% higher without four-phonon scattering, the same with one isotope of each element, and the same by relaxation times. Tunnelling between modes gives 67% of it, or 0.51 W/(m K), which is left out of the shares of the heat above. Our own correction for the longest sound waves, which phono3py's mesh samples poorly, gives 4% of the conductivity. In grains of 100 nm, whose walls scatter every phonon, it is 0.76 W/(m K), or 99% as much. That includes 0.51 W/(m K) of tunnelling, which was calculated again with the walls' scattering added to the modes' widths. Of the heat in those grains, tunnelling aside, half is carried below 81 cm⁻¹ and nine tenths below 525, and the lowest three branches carry 49%. With tunnelling, the conductivity within such a grain is 0.64 W/(m K) along a, 0.64 along b and 0.98 along c. Tunnelling isn't calculated again for the mean values without four-phonon scattering and with one isotope of each element, but is held at 0.51 W/(m K).", "By the fitted force constants, the lowest optical mode at Γ is 74 cm⁻¹, with 53% of its kinetic energy on Ba, 29% on O and 18% on Li; and the lowest mode of the waves that double the cell, at q = (0, 1/2, 1), is 42 cm⁻¹, with 68% of its kinetic energy on Ba and 30% on O. A mode can be low because its atoms are heavy, so these shares needn't show which atom is held most loosely.", "At 600 K its phonons are strongly damped. Heat then also shifts their frequencies, which is left out, and can change the value by a third or more.", "A separate calculation of its harmonic spectrum, by frozen waves, found no imaginary mode at its own wavevectors."]}, "run_times": {"this_property": ["Drawing of randomly displaced supercells: 2 s on 4 vCPUs (AMD EPYC).", "r²SCAN single point, 68 runs: from 6 s (66 atoms, 4 k-points) to 48 s (110 atoms, 2×2×2 k-mesh) on 16 vCPUs (Intel Xeon), summing to 20 min.", "r²SCAN DFPT permittivity and Born charges with their ground state (22 atoms, 32 k-points, further k-points of its own for the field's response): 23 s on 16 vCPUs (Intel Xeon).", "phono3py and FourPhonon, phonon Boltzmann transport with three-phonon scattering and randomly sampled four-phonon processes, after a fit of force constants to given forces (22 atoms, 375 three-phonon q-points): 5.3 min on 16 vCPUs (AMD EPYC).", "Together these used 7.0 vCPU-hours."]}}